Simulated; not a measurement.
{"property": "hyperfine couplings of a paramagnetic defect, as ESR and ENDOR would see them", "host": "α-quartz SiO₂", "formula": "SiO2", "defect": "Al on a site of Si next to an interstitial H", "symbol": "Al_Si–H_i", "charge": -1, "spin_S": "1/2", "method": "Every coupling is calculated by DFT, and not measured, in the plane-wave PAW program VASP 6.6.1 (a patched build), with the tensors as in Szász, Hornos, Marsman and Gali (Phys. Rev. B 88, 075202). Each is under its method's name: the screened hybrid HSE06; DD-PBE0, an unscreened hybrid with a share of 1/ε∞ = 0.417 of exact exchange (with ε∞ from r²SCAN in our DFT code); the meta-GGA r²SCAN; or the GGA PBEsol. With less exact exchange a trapped carrier tends to spread further. The cell has 144 sites, on r²SCAN's lattice from our DFT code, with the Γ point alone, a cutoff of 400 eV and the PAW files Al_GW, H, O and Si_GW. The starting structure and the spin came from an earlier search over sites, shapes and spins, in r²SCAN and HSE06 in our DFT code. HSE06 relaxed it at that spin, aiming at forces under 0.05 eV/Å. Each method was then made self-consistent at that one structure and spin, from HSE06's orbitals. The contact term includes VASP's perturbative term for the core's polarisation at O, which VASP finds with a GGA's potential in every method. It leaves out the frozen core's polarisation at Al and Si. The calculation is scalar-relativistic, with no spin–orbit coupling, and so has no g shift and no orbital term. It has no vibrations either. Nuclear spins, moments and abundances are from EasySpin's table, after Stone (IAEA INDC(NDS)-0658 and 0650).", "lab_check": "For nuclei other than transition-metal guests' own, the method passed its check against 73 measured couplings of 45 centres: HSE06's median error in a coupling's size was 7%, with 65 within 30%. DD-PBE0's was 7%, r²SCAN's 10% and PBEsol's 19%. HSE06's median error in 16 measured quadrupole couplings' sizes was 8%, and 58 of 71 centres had the point group of their source's model. Signs weren't checked, and many of the measured values were read from abstracts or from others' tables. Another 8 measured centres have no finished calculation.", "known_error": "In tests in HSE06 on a few centres, the largest coupling of the atom with the most spin changed by up to 7% in a cell twice as large (5 centres, in SiC, AlN, Si₃N₄ and HfO₂), by up to 3% with a higher cutoff and finer grids (9 centres), and by under 1% when relaxed further (10). In the first two of those tests, weaker couplings changed by up to 11% and 6%. All of those were at the Γ point. For five more centres in smaller cells of InGaZnO₄, In₂O₃ and ZnO, three of them at a mean-value point, the higher cutoff and finer grids changed none by over 4%. In narrower gaps the spin reaches further, and the errors are larger: for Se⁺ in Si, in PBEsol, 512 sites on a mesh changed the nearest Si's coupling by about 20%, and a weaker one by over a factor of two. Each PAW file was tested on a few small radicals or free ions, against all-electron X2C in PySCF in the same functional, with the coupling's operator by our own code. Each isotope below has VASP's error in a for the worst test with s-like spin, and for the worst with pure p or d spin, whose a comes from polarisation alone, where there was such a test. Those errors are percentages of the all-electron HSE06 value, and a positive one lies on the side away from zero. With p or d spin, much of r²SCAN's and PBEsol's difference from HSE06 in a is this error in the core's treatment, so b and the atoms' spins compare the functionals more fairly. The field gradients weren't tested in that way. Quadrupole couplings of B, Zn, Ga, Ge and In may be somewhat off. Searching 61 defects again, with three times the random moves, found a lower state at 7 of their 183 stable charges (4%).", "definitions": "Couplings are for H = S·A·I, with the state's whole spin S, and include the sign of the isotope's magnetic moment. The isotropic part a is the contact term. The axial part b is half of the dipolar principal value of largest size, so an axial tensor has a + 2b along its axis and a − b across it. At g = 2, 28.0 MHz splits a line by 1 mT. Vzz is the electric field gradient's principal value of largest size, and η is |Vxx − Vyy|/|Vzz|. In the methods other than HSE06, b and Vzz are from the principal values whose axes lie nearest to HSE06's. An atom's spin is the net spin, in electrons, of all the space that is nearer to it than to any other atom, so a vacancy's is shared among its neighbours. The parts by angular momentum are those within its PAW sphere, which misses much of a diffuse orbital and can take in some of a neighbour's. Places are in Å from the defect's middle. They and the axes are in the Cartesian frame of the primitive cell below. A small v is a vacancy.", "notes": ["In the search this charge was never the lowest, at any Fermi level in the gap, so it would be seen only out of equilibrium, as after light or irradiation.", "The quadrupole coupling of Al may be somewhat too small, through its PAW file."], "structure_in_HSE06": {"in_words": "One Al lies on a 4-fold site of Si, with 4 O at 1.72 to 1.73 Å. One H lies between the sites, with 6 O at 2.24 to 2.48 Å, 1 Al at 2.44 Å and 1 Si at 2.53 Å. Those two atoms are 2.44 Å apart.", "atoms_as_element_x_y_z_spin": ["Al 1.05 0.47 0.43 0.00", "H -1.05 -0.47 -0.43 0.83", "O 0.41 1.93 -0.23 0.01", "O 2.63 0.72 1.07 0.00", "O 1.14 -0.70 -0.84 0.03", "O 0.03 -0.09 1.71 0.03"]}, "spin_on_all_atoms_by_element": {"HSE06": {"Al": 0.0, "H": 0.83, "O": 0.17, "Si": 0.0}, "DD-PBE0": {"Al": 0.0, "H": 0.84, "O": 0.16, "Si": 0.0}, "r²SCAN": {"Al": 0.0, "H": 0.81, "O": 0.18, "Si": 0.0}, "PBEsol": {"Al": 0.0, "H": 0.79, "O": 0.2, "Si": 0.01}}, "isotopes": {"¹H": {"I": "1/2", "γ/2π_MHz/T": 42.577, "natural_abundance_percent": 99.9885, "tests_on_radicals": {"with s-like spin": {"all_electron_a_in_HSE06_MHz": 1440, "VASP's_error_percent": {"HSE06": 0, "r²SCAN": 1, "PBEsol": 0}}}}, "²⁷Al": {"I": "5/2", "γ/2π_MHz/T": 11.103, "Q_barn": 0.1466, "natural_abundance_percent": 100.0, "tests_on_radicals": {"with s-like spin": {"all_electron_a_in_HSE06_MHz": 640, "VASP's_error_percent": {"HSE06": -1, "r²SCAN": -5, "PBEsol": 0}}, "with pure p spin": {"all_electron_a_in_HSE06_MHz": -118, "VASP's_error_percent": {"HSE06": 4, "r²SCAN": 11, "PBEsol": -4}}, "VASP's_error_in_b_in_HSE06_percent": 0}}, "¹⁷O": {"I": "5/2", "γ/2π_MHz/T": -5.774, "Q_barn": -0.0256, "natural_abundance_percent": 0.038, "tests_on_radicals": {"with s-like spin": {"all_electron_a_in_HSE06_MHz": -275, "VASP's_error_percent": {"HSE06": 3, "r²SCAN": 15, "PBEsol": 6}}, "with pure p spin": {"all_electron_a_in_HSE06_MHz": -58.8, "VASP's_error_percent": {"HSE06": 5, "r²SCAN": 69, "PBEsol": 19}}, "VASP's_error_in_b_in_HSE06_percent": 2}}, "²⁹Si": {"I": "1/2", "γ/2π_MHz/T": -8.465, "natural_abundance_percent": 4.6832, "tests_on_radicals": {"with s-like spin": {"all_electron_a_in_HSE06_MHz": -416, "VASP's_error_percent": {"HSE06": 1, "r²SCAN": -5, "PBEsol": 2}}, "with pure p spin": {"all_electron_a_in_HSE06_MHz": -145, "VASP's_error_percent": {"HSE06": 3, "r²SCAN": -15, "PBEsol": 8}}, "VASP's_error_in_b_in_HSE06_percent": -1}}}, "about_the_shells": "No symmetry was imposed on the runs. The approximate point group has those of the crystal's operations that keep the nearby atoms within 0.07 Å (0.2 Å in a flexible network, if its bonds match), and the main spins and their couplings within 15%, in HSE06 or on a mesh if one was run. Spins and tensors are averaged over it, since the supercell and its k-point often have less symmetry than the defect. Where they split like nuclei by more than that, the group found is too low. A shell is the nuclei of one element that lie about as far from the defect's middle and whose principal values match within about 5% of the largest, by symmetry or by chance. Its values are their mean, and its place, neighbours and axis are those of one of them. Only the defect's own atoms, those with the most spin and the most strongly coupled are given, and none that lies nearly as close to the defect's image in the next cell. The values are for one frozen structure, whose spin can be gathered on fewer atoms than ESR finds. A real centre that hops or tunnels between like distortions shows their average, and one on another of the host's sites may differ.", "approximate_point_group": "C1", "shells": [{"nucleus": "¹H", "count": 1, "role": "the defect's own and the one with the most spin in HSE06", "place_Å": "-1.05 -0.47 -0.43", "neighbours": "6 O at 2.24 to 2.48 Å, 1 Al at 2.44 Å and 1 Si at 2.53 Å", "spin_on_each_atom": {"HSE06": 0.829, "DD-PBE0": 0.84, "r²SCAN": 0.813, "PBEsol": 0.789}, "spin_in_its_sphere_in_HSE06": {"s": 0.382, "p": 0.001}, "isotropic_a_MHz": {"HSE06": 1432, "DD-PBE0": 1444, "r²SCAN": 1430, "PBEsol": 1320}, "axial_b_MHz": {"HSE06": 2.22, "DD-PBE0": 2.21, "r²SCAN": 2.2, "PBEsol": 2.26}, "principal_values_in_HSE06_MHz": [1437, 1431, 1429]}, {"nucleus": "²⁷Al", "count": 1, "role": "the defect's own", "place_Å": "1.05 0.47 0.43", "from_the_nearest_atom_with_the_most_spin_Å": 2.44, "neighbours": "4 O at 1.72 to 1.73 Å", "spin_on_each_atom": {"HSE06": 0.0, "DD-PBE0": -0.001, "r²SCAN": -0.001, "PBEsol": 0.001}, "spin_in_its_sphere_in_HSE06": {"s": -0.001, "p": -0.001}, "isotropic_a_MHz": {"HSE06": -6.69, "DD-PBE0": -6.83, "r²SCAN": -6.33, "PBEsol": -6.09}, "axial_b_MHz": {"HSE06": 0.86, "DD-PBE0": 0.88, "r²SCAN": 0.81, "PBEsol": 0.9}, "principal_values_in_HSE06_MHz": [-7.6, -7.5, -4.96], "axis_of_b_in_HSE06": "0.83 0.37 0.42", "quadrupole_coupling_eQVzz/h_MHz": {"HSE06": 2.33, "DD-PBE0": 2.32, "r²SCAN": 2.25, "PBEsol": 2.32}, "η_in_HSE06": 0.83}, {"nucleus": "¹⁷O", "count": 1, "place_Å": "1.14 -0.70 -0.84", "from_the_nearest_atom_with_the_most_spin_Å": 2.24, "neighbours": "1 Si at 1.57 Å and 1 Al at 1.73 Å", "spin_on_each_atom": {"HSE06": 0.033, "DD-PBE0": 0.032, "r²SCAN": 0.037, "PBEsol": 0.039}, "spin_in_its_sphere_in_HSE06": {"s": 0.005, "p": 0.026}, "isotropic_a_MHz": {"HSE06": -44.8, "DD-PBE0": -45.0, "r²SCAN": -50.8, "PBEsol": -46.2}, "core's_part_of_a_in_HSE06_MHz": 3.69, "axial_b_MHz": {"HSE06": -5.68, "DD-PBE0": -5.53, "r²SCAN": -6.48, "PBEsol": -6.25}, "principal_values_in_HSE06_MHz": [-56.1, -39.2, -39.0], "axis_of_b_in_HSE06": "1.00 -0.01 -0.10", "quadrupole_coupling_eQVzz/h_MHz": {"HSE06": -3.74, "DD-PBE0": -3.82, "r²SCAN": -3.44, "PBEsol": -3.47}, "η_in_HSE06": 0.18}, {"nucleus": "¹⁷O", "count": 1, "place_Å": "-2.02 -2.59 -0.27", "from_the_nearest_atom_with_the_most_spin_Å": 2.34, "neighbours": "2 Si at 1.60 to 1.61 Å", "spin_on_each_atom": {"HSE06": 0.024, "DD-PBE0": 0.023, "r²SCAN": 0.026, "PBEsol": 0.028}, "spin_in_its_sphere_in_HSE06": {"s": 0.003, "p": 0.017}, "isotropic_a_MHz": {"HSE06": -30.4, "DD-PBE0": -30.3, "r²SCAN": -34.3, "PBEsol": -32.4}, "core's_part_of_a_in_HSE06_MHz": 2.54, "axial_b_MHz": {"HSE06": -4.12, "DD-PBE0": -4.07, "r²SCAN": -4.58, "PBEsol": -4.32}, "principal_values_in_HSE06_MHz": [-38.6, -26.3, -26.2], "axis_of_b_in_HSE06": "0.48 0.88 0.05", "quadrupole_coupling_eQVzz/h_MHz": {"HSE06": -5.61, "DD-PBE0": -5.71, "r²SCAN": -5.35, "PBEsol": -5.3}, "η_in_HSE06": 0.09}, {"nucleus": "¹⁷O", "count": 1, "place_Å": "0.03 -0.09 1.72", "from_the_nearest_atom_with_the_most_spin_Å": 2.42, "neighbours": "1 Si at 1.57 Å and 1 Al at 1.73 Å", "spin_on_each_atom": {"HSE06": 0.029, "DD-PBE0": 0.027, "r²SCAN": 0.032, "PBEsol": 0.035}, "spin_in_its_sphere_in_HSE06": {"s": 0.001, "p": 0.025}, "isotropic_a_MHz": {"HSE06": -11.0, "DD-PBE0": -12.0, "r²SCAN": -12.9, "PBEsol": -10.0}, "core's_part_of_a_in_HSE06_MHz": 4.23, "axial_b_MHz": {"HSE06": -5.57, "DD-PBE0": -5.41, "r²SCAN": -6.23, "PBEsol": -6.08}, "principal_values_in_HSE06_MHz": [-22.2, -5.49, -5.43], "axis_of_b_in_HSE06": "0.44 0.22 0.87", "quadrupole_coupling_eQVzz/h_MHz": {"HSE06": -3.7, "DD-PBE0": -3.77, "r²SCAN": -3.45, "PBEsol": -3.44}, "η_in_HSE06": 0.23}, {"nucleus": "¹⁷O", "count": 1, "place_Å": "-2.48 0.66 1.15", "from_the_nearest_atom_with_the_most_spin_Å": 2.41, "neighbours": "2 Si at 1.60 to 1.63 Å", "spin_on_each_atom": {"HSE06": 0.021, "DD-PBE0": 0.021, "r²SCAN": 0.023, "PBEsol": 0.024}, "spin_in_its_sphere_in_HSE06": {"s": 0.002, "p": 0.016}, "isotropic_a_MHz": {"HSE06": -13.7, "DD-PBE0": -14.3, "r²SCAN": -15.7, "PBEsol": -13.6}, "core's_part_of_a_in_HSE06_MHz": 2.71, "axial_b_MHz": {"HSE06": -3.93, "DD-PBE0": -3.9, "r²SCAN": -4.39, "PBEsol": -4.1}, "principal_values_in_HSE06_MHz": [-21.6, -9.82, -9.75], "axis_of_b_in_HSE06": "-0.54 0.45 0.71", "quadrupole_coupling_eQVzz/h_MHz": {"HSE06": -5.45, "DD-PBE0": -5.54, "r²SCAN": -5.22, "PBEsol": -5.16}, "η_in_HSE06": 0.18}, {"nucleus": "¹⁷O", "count": 1, "place_Å": "-1.45 1.30 -2.07", "from_the_nearest_atom_with_the_most_spin_Å": 2.45, "neighbours": "2 Si at 1.61 to 1.62 Å", "spin_on_each_atom": {"HSE06": 0.019, "DD-PBE0": 0.018, "r²SCAN": 0.021, "PBEsol": 0.022}, "spin_in_its_sphere_in_HSE06": {"s": 0.002, "p": 0.014}, "isotropic_a_MHz": {"HSE06": -12.4, "DD-PBE0": -12.9, "r²SCAN": -14.3, "PBEsol": -12.3}, "core's_part_of_a_in_HSE06_MHz": 2.4, "axial_b_MHz": {"HSE06": -3.53, "DD-PBE0": -3.49, "r²SCAN": -3.94, "PBEsol": -3.68}, "principal_values_in_HSE06_MHz": [-19.4, -8.9, -8.83], "axis_of_b_in_HSE06": "0.15 -0.70 0.70", "quadrupole_coupling_eQVzz/h_MHz": {"HSE06": -5.41, "DD-PBE0": -5.5, "r²SCAN": -5.17, "PBEsol": -5.12}, "η_in_HSE06": 0.25}, {"nucleus": "²⁹Si", "count": 1, "place_Å": "2.02 -1.87 -1.41", "from_the_nearest_atom_with_the_most_spin_Å": 3.52, "neighbours": "4 O at 1.57 to 1.63 Å", "spin_on_each_atom": {"HSE06": 0.003, "DD-PBE0": 0.003, "r²SCAN": 0.004, "PBEsol": 0.004}, "spin_in_its_sphere_in_HSE06": {"s": 0.001, "p": 0.001, "d": 0.001}, "isotropic_a_MHz": {"HSE06": -6.3, "DD-PBE0": -5.38, "r²SCAN": -7.07, "PBEsol": -8.31}, "axial_b_MHz": {"HSE06": -0.72, "DD-PBE0": -0.67, "r²SCAN": -0.81, "PBEsol": -0.82}, "principal_values_in_HSE06_MHz": [-7.74, -5.9, -5.28], "axis_of_b_in_HSE06": "-0.21 0.87 0.44"}], "agreement_between_methods": {"about": "Each is against HSE06. The overlap is 1 − Σ|s − s′|/Σ(|s| + |s′|) over all atoms, and is 1 where their spins are the same. The counts and the mean are over the shells above that have a principal value of 5 MHz or more in HSE06, and the mean is of the changes' sizes, in the principal value whose axis lies nearest to that of HSE06's largest.", "DD-PBE0": {"overlap_of_the_atoms'_spins": 0.99, "shells_with_the_same_sign_of_a": "8 of 8", "same_strongest_shell": true, "mean_change_in_the_largest_principal_value_percent": 3}, "r²SCAN": {"overlap_of_the_atoms'_spins": 0.98, "shells_with_the_same_sign_of_a": "8 of 8", "same_strongest_shell": true, "mean_change_in_the_largest_principal_value_percent": 11}, "PBEsol": {"overlap_of_the_atoms'_spins": 0.96, "shells_with_the_same_sign_of_a": "8 of 8", "same_strongest_shell": true, "mean_change_in_the_largest_principal_value_percent": 7}}, "host_crystal": {"space_group": "P3_221", "primitive_cell_Å": ["4.9192 0.0000 0.0000", "-2.4596 4.2602 0.0000", "0.0000 0.0000 5.4160"], "supercell_matrix": [[-2, 1, 0], [-2, -3, 0], [2, 1, 2]], "nearest_image_Å": 13}, "run_times": ["a rough start in PBEsol or PBEsol+U, an HSE06 relaxation, and the couplings in HSE06 and then in the three other methods, in VASP (145 atoms): 3,113 s on 16 vCPUs (Intel Xeon)."]}